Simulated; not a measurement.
{"formula": "Sr2PdAu3Ga4", "space_group": "P-4m2", "property": "relaxed structure and formation energy", "method": {"name": "r²SCAN", "program": "our DFT code", "known_error": "On alloys and other crystals with few anions or none in our tests, it missed measured formation enthalpies by 0.05 eV per atom and volumes by 1.5% on average. Its competing phases and elements may have used any of our builds. Put on one zero, their energies agreed within 0.13 meV per atom in nine of ten, but about one magnetic run in fifty ended in another state."}, "notes": ["A learned potential took the relaxation's first steps, and DFT finished it. No distortion of lower symmetry was looked for, except any that an order of spins or orbitals brings, so the crystal may be unstable against one.", "The values with spin–orbit coupling rest on a further run, with no atom moved. All the others leave it out. In our tests on six compounds, our DFT code and VASP differed by 0.01 eV per atom on average in the coupling's effect on the formation energy.", "The hull is built from a list of measured and predicted phases of these elements, in the same method. Most of those were relaxed by a learned potential and then loosely by DFT, which in a few left the potential's cell as it was.", "In our tests the cohesive energies of 22 transition metals missed by 0.4 eV per atom on average, and a compound carries its elements' errors in proportion.", "The states at the Fermi level are averaged over about 0.1 eV.", "A label such as Au1 counts that element's sites, in the structure's order.", "The formation energy is relative to fcc Sr (ferromagnetic in r²SCAN, unlike the real metal; the moments lower that metal by about 8 meV per Sr atom), fcc Pd (ferromagnetic in r²SCAN, unlike the real metal; the moments lower that metal by about 10 meV per Pd atom), fcc Au and α-Ga.", "Our list of phases has no other structure of this formula, so none was compared."], "values": {"formation_energy_eV_per_atom": -0.675, "energy_above_hull_meV_per_atom": 2, "cohesive_energy_eV_per_atom": 3.61, "band_gap_eV": 0.0, "states_at_fermi_level_per_eV_per_atom": 0.46, "unenhanced_sommerfeld_coefficient_mJ_per_K2_per_mol_of_atoms": 1.07, "density_g_per_cm3": 9.09, "volume_Å3_per_atom": 21.04, "magnetic_order": "none", "formation_energy_with_spin_orbit_eV_per_atom": -0.69, "band_gap_with_spin_orbit_eV": 0.0, "states_at_fermi_level_with_spin_orbit_per_eV_per_atom": 0.45, "dimensions_of_bonding": 3, "is_polar": false, "nearest_neighbours_Å": {"Au–Ga": 2.56, "Pd–Ga": 2.56, "Sr–Au": 3.41}, "neighbours": {"Sr": "6 Au (4 at 3.41 and 2 at 3.43 Å), 2 Pd at 3.43 Å and 8 Ga (4 at 3.45 and 4 at 3.47 Å)", "Pd": "4 Ga at 2.56 Å, 4 Au at 3.17 Å and 4 Sr at 3.43 Å", "Au1": "4 Ga at 2.56 Å, 4 Pd at 3.17 Å and 4 Sr at 3.43 Å [distorted cuboctahedron]", "Au2": "5 Ga (1 at 2.60 and 4 at 2.64 Å) and 4 Sr at 3.41 Å", "Ga1 and Ga2": "4 Au at 2.64 Å, 4 Ga at 3.17 Å and 4 Sr at 3.47 Å [distorted cuboctahedron]", "Ga3": "2 Pd at 2.56 Å, 3 Au (2 at 2.56 and 1 at 2.60 Å) and 4 Sr at 3.45 Å"}, "lowest_mixture_of_other_formulas": [{"formula": "SrAu2Ga2", "space_group": "P4/nmm", "share_of_atoms": 0.5, "formation_energy_eV_per_atom": -0.64, "structure_is_from": "the Materials Project"}, {"formula": "SrPdAuGa2", "space_group": "P4/nmm", "share_of_atoms": 0.5, "formation_energy_eV_per_atom": -0.713, "structure_is_from": "OQMD"}], "energy_above_that_mixture_meV_per_atom": 2}, "structure": {"cell": {"a": 4.483, "c": 10.469}, "sites": [["Sr", "2g", 0, 0.5, 0.2476], ["Pd", "1a", 0, 0, 0], ["Au", "1b", 0.5, 0.5, 0], ["Au", "2g", 0, 0.5, 0.6335], ["Ga", "1c", 0.5, 0.5, 0.5], ["Ga", "1d", 0, 0, 0.5], ["Ga", "2g", 0, 0.5, 0.8815]], "relaxed_in": "r²SCAN", "before_relaxation": {"source": "a calculated one from the Alexandria database", "space_group": "P-4m2", "cell": {"a": 4.495, "c": 10.748}, "sites": [["Sr", "2g", 0, 0.5, 0.2485], ["Pd", "1a", 0, 0, 0], ["Au", "1b", 0.5, 0.5, 0], ["Au", "2g", 0, 0.5, 0.6364], ["Ga", "1c", 0.5, 0.5, 0.5], ["Ga", "1d", 0, 0, 0.5], ["Ga", "2g", 0, 0.5, 0.8792]]}}, "notes_on_the_results": {"notes": ["No lower state came from starting with parallel spins."]}, "run_times": {"relaxation_and_ground_state": ["The learned potential PET-MAD, first guess at the structure, which DFT may not use (10 atoms): 9 s on 4 vCPUs (AMD EPYC).", "Our DFT code, r²SCAN single point, 5 runs (10 atoms): from 13 s (144 k-points, light settings) to 30 s (432 k-points) on 4 vCPUs (AMD EPYC), summing to 1.7 min.", "Our DFT code, r²SCAN relaxation (10 atoms, 192 k-points, 6 steps): 14 s on 16 vCPUs (AMD EPYC).", "Our DFT code, r²SCAN single point with band energies (10 atoms, 216 k-points, bands at 121 k-points): 17 s on 16 vCPUs (AMD EPYC).", "Our DFT code, r²SCAN single point with density of states (10 atoms, 147 k-points, 1,176-point k-mesh for the density of states): 15 s on 16 vCPUs (AMD EPYC).", "Our DFT code, r²SCAN+SOC single point with density of states (10 atoms, 147 k-points, 1,176-point k-mesh for the density of states): 46 s on 16 vCPUs (AMD EPYC).", "Together these used 32 vCPU-minutes."]}}